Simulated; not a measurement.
{"series": "A molecule breaks one of a surface atom's bonds (the etchant: HF; the surface: Si(100)-(2×1), with one H on each dimer atom; the site: 1; the bond: to *Si (a back bond); the atom's end groups: F; the atom's bonds to the solid: 3)", "what_changes": "the proton's relay", "about": "These values are gathered from the members' own records, and the series may have further members that aren't given here. A pair of members is compared in the methods that have both. The methods disagree on it if two put it in opposite orders, each by more than any stated margin, and it's otherwise too close to tell if one is within that margin. Signs are counted likewise. A percentage is null where the mean size is within the margin. Agreement between methods doesn't show that they're right.", "quantities": [{"quantity": "the barrier from the lowest earlier minimum on the surface to the saddle, in eV", "methods_and_checks": ["Plane-wave PAW DFT on slabs in the DFT code, with no zero-point terms. A learned potential proposed the structures, r²SCAN+rVV10 converged them, and any other method is a single point on those. Where 17 saddles from the same search were set against experiments, mostly for small molecules on silicon and metals, r²SCAN+rVV10's energy from the gas was off by 0.38 eV on average (70% of their mean size), and too low in 16. Against seven measured activation energies of eliminations from silanes, halodisilanes and germanes in the gas, r²SCAN+rVV10 with zero-point terms was off by 0.18 eV on average (8%), and missed our mark on the changes between like reactions (0.28 eV off, or about 100% of their mean size). On those molecules ωB97M-V (7%) and CCSD(T) (5%) met our marks. The highest step of one atom's removal didn't predict the measured activation energies of eight whole etches of Si and SiO₂, and missed our mark. Three of those, all by halogens or their atoms, had a stage for which no path to a stable product was found, and the other five were off by 0.8 eV on average (about 80%). RPBE has no dispersion term, so can put a state that dispersion binds, as it does a large adsorbed molecule, far too high. The methods' agreement is therefore also counted without it. A value “on a cluster” is a hybrid's on the slab, corrected to the named method on a cluster that is cut from it, and so isn't independent of that hybrid's."], "members": [{"member": "HF", "note": "Its own record lists a doubt. On its path the second molecule reacts by itself, and relays no proton, and the first only takes its place afterwards.", "r²SCAN+rVV10": 1.32, "CCSD(T) on a cluster": 1.65, "HSE06-D3(BJ)": 1.57, "rev-vdW-DF2": 1.25, "RPBE": 1.64, "ωB97M-V": 1.49}, {"member": "H₂O", "note": "Only a later part of the step has a saddle."}, {"member": "NH₃", "note": "Its own record lists a doubt.", "r²SCAN+rVV10": 0.82, "CCSD(T) on a cluster": 0.98, "HSE06-D3(BJ)": 0.95, "rev-vdW-DF2": 0.83, "RPBE": 0.93, "ωB97M-V": 0.96}, {"member": "none", "note": "Its own record lists a doubt.", "r²SCAN+rVV10": 1.56, "CCSD(T) on a cluster": 1.91, "HSE06-D3(BJ)": 1.72, "rev-vdW-DF2": 1.51, "RPBE": 1.59, "ωB97M-V": 1.79}], "agreement": {"margin": 0.03, "all methods but CCSD(T) on a cluster and RPBE": {"on_each_member's_sign": {"agree": 3, "disagree": 0}, "on_each_pair's_order": {"agree": 3, "disagree": 0}}, "all methods": {"on_each_member's_sign": {"agree": 3, "disagree": 0}, "on_each_pair's_order": {"agree": 2, "disagree": 1}}, "HSE06-D3(BJ) against r²SCAN+rVV10": {"on_each_member's_sign": {"agree": 3, "disagree": 0}, "on_each_pair's_order": {"agree": 3, "disagree": 0}, "mean_difference": 0.18, "mean_absolute_difference_as_percent_of_the_mean_size": 14.6, "mean_absolute_difference_in_changes_between_members_as_percent_of_their_mean_size": 16.2}, "rev-vdW-DF2 against r²SCAN+rVV10": {"on_each_member's_sign": {"agree": 3, "disagree": 0}, "on_each_pair's_order": {"agree": 3, "disagree": 0}, "mean_difference": -0.0367, "mean_absolute_difference_as_percent_of_the_mean_size": 3.5, "mean_absolute_difference_in_changes_between_members_as_percent_of_their_mean_size": 10.8}, "ωB97M-V against r²SCAN+rVV10": {"on_each_member's_sign": {"agree": 3, "disagree": 0}, "on_each_pair's_order": {"agree": 3, "disagree": 0}, "mean_difference": 0.18, "mean_absolute_difference_as_percent_of_the_mean_size": 14.6, "mean_absolute_difference_in_changes_between_members_as_percent_of_their_mean_size": 12.2}, "CCSD(T) on a cluster against r²SCAN+rVV10": {"on_each_member's_sign": {"agree": 3, "disagree": 0}, "on_each_pair's_order": {"agree": 3, "disagree": 0}, "mean_difference": 0.28, "mean_absolute_difference_as_percent_of_the_mean_size": 22.7, "mean_absolute_difference_in_changes_between_members_as_percent_of_their_mean_size": 25.7}, "RPBE against r²SCAN+rVV10": {"on_each_member's_sign": {"agree": 3, "disagree": 0}, "on_each_pair's_order": {"agree": 2, "disagree": 1}, "mean_difference": 0.153, "mean_absolute_difference_as_percent_of_the_mean_size": 12.4, "mean_absolute_difference_in_changes_between_members_as_percent_of_their_mean_size": 39.2}}}, {"quantity": "the largest rise on the whole way from the reactants to the products, any desorption included, in eV", "methods_and_checks": ["Plane-wave PAW DFT on slabs in the DFT code, with no zero-point terms. A learned potential proposed the structures, r²SCAN+rVV10 converged them, and any other method is a single point on those. Where 17 saddles from the same search were set against experiments, mostly for small molecules on silicon and metals, r²SCAN+rVV10's energy from the gas was off by 0.38 eV on average (70% of their mean size), and too low in 16. Against seven measured activation energies of eliminations from silanes, halodisilanes and germanes in the gas, r²SCAN+rVV10 with zero-point terms was off by 0.18 eV on average (8%), and missed our mark on the changes between like reactions (0.28 eV off, or about 100% of their mean size). On those molecules ωB97M-V (7%) and CCSD(T) (5%) met our marks. The highest step of one atom's removal didn't predict the measured activation energies of eight whole etches of Si and SiO₂, and missed our mark. Three of those, all by halogens or their atoms, had a stage for which no path to a stable product was found, and the other five were off by 0.8 eV on average (about 80%). RPBE has no dispersion term, so can put a state that dispersion binds, as it does a large adsorbed molecule, far too high. The methods' agreement is therefore also counted without it. A value “on a cluster” is a hybrid's on the slab, corrected to the named method on a cluster that is cut from it, and so isn't independent of that hybrid's."], "members": [{"member": "HF", "note": "Its own record lists a doubt. On its path the second molecule reacts by itself, and relays no proton, and the first only takes its place afterwards.", "r²SCAN+rVV10": 1.32, "CCSD(T) on a cluster": 1.65, "HSE06-D3(BJ)": 1.57, "rev-vdW-DF2": 1.25, "RPBE": 1.64, "ωB97M-V": 1.49}, {"member": "H₂O", "note": "Only a later part of the step has a saddle."}, {"member": "NH₃", "note": "Its own record lists a doubt.", "r²SCAN+rVV10": 0.82, "CCSD(T) on a cluster": 0.98, "HSE06-D3(BJ)": 0.95, "rev-vdW-DF2": 0.83, "RPBE": 0.93, "ωB97M-V": 0.96}, {"member": "none", "note": "Its own record lists a doubt.", "r²SCAN+rVV10": 1.56, "CCSD(T) on a cluster": 1.91, "HSE06-D3(BJ)": 1.72, "rev-vdW-DF2": 1.51, "RPBE": 1.59, "ωB97M-V": 1.79}], "agreement": {"margin": 0.03, "all methods but CCSD(T) on a cluster and RPBE": {"on_each_member's_sign": {"agree": 3, "disagree": 0}, "on_each_pair's_order": {"agree": 3, "disagree": 0}}, "all methods": {"on_each_member's_sign": {"agree": 3, "disagree": 0}, "on_each_pair's_order": {"agree": 2, "disagree": 1}}, "HSE06-D3(BJ) against r²SCAN+rVV10": {"on_each_member's_sign": {"agree": 3, "disagree": 0}, "on_each_pair's_order": {"agree": 3, "disagree": 0}, "mean_difference": 0.18, "mean_absolute_difference_as_percent_of_the_mean_size": 14.6, "mean_absolute_difference_in_changes_between_members_as_percent_of_their_mean_size": 16.2}, "rev-vdW-DF2 against r²SCAN+rVV10": {"on_each_member's_sign": {"agree": 3, "disagree": 0}, "on_each_pair's_order": {"agree": 3, "disagree": 0}, "mean_difference": -0.0367, "mean_absolute_difference_as_percent_of_the_mean_size": 3.5, "mean_absolute_difference_in_changes_between_members_as_percent_of_their_mean_size": 10.8}, "ωB97M-V against r²SCAN+rVV10": {"on_each_member's_sign": {"agree": 3, "disagree": 0}, "on_each_pair's_order": {"agree": 3, "disagree": 0}, "mean_difference": 0.18, "mean_absolute_difference_as_percent_of_the_mean_size": 14.6, "mean_absolute_difference_in_changes_between_members_as_percent_of_their_mean_size": 12.2}, "CCSD(T) on a cluster against r²SCAN+rVV10": {"on_each_member's_sign": {"agree": 3, "disagree": 0}, "on_each_pair's_order": {"agree": 3, "disagree": 0}, "mean_difference": 0.28, "mean_absolute_difference_as_percent_of_the_mean_size": 22.7, "mean_absolute_difference_in_changes_between_members_as_percent_of_their_mean_size": 25.7}, "RPBE against r²SCAN+rVV10": {"on_each_member's_sign": {"agree": 3, "disagree": 0}, "on_each_pair's_order": {"agree": 2, "disagree": 1}, "mean_difference": 0.153, "mean_absolute_difference_as_percent_of_the_mean_size": 12.4, "mean_absolute_difference_in_changes_between_members_as_percent_of_their_mean_size": 39.2}}}, {"quantity": "the saddle's energy from the gas, in eV", "methods_and_checks": ["Plane-wave PAW DFT on slabs in the DFT code, with no zero-point terms. A learned potential proposed the structures, r²SCAN+rVV10 converged them, and any other method is a single point on those. Where 17 saddles from the same search were set against experiments, mostly for small molecules on silicon and metals, r²SCAN+rVV10's energy from the gas was off by 0.38 eV on average (70% of their mean size), and too low in 16. Against seven measured activation energies of eliminations from silanes, halodisilanes and germanes in the gas, r²SCAN+rVV10 with zero-point terms was off by 0.18 eV on average (8%), and missed our mark on the changes between like reactions (0.28 eV off, or about 100% of their mean size). On those molecules ωB97M-V (7%) and CCSD(T) (5%) met our marks. The highest step of one atom's removal didn't predict the measured activation energies of eight whole etches of Si and SiO₂, and missed our mark. Three of those, all by halogens or their atoms, had a stage for which no path to a stable product was found, and the other five were off by 0.8 eV on average (about 80%). RPBE has no dispersion term, so can put a state that dispersion binds, as it does a large adsorbed molecule, far too high. The methods' agreement is therefore also counted without it. A value “on a cluster” is a hybrid's on the slab, corrected to the named method on a cluster that is cut from it, and so isn't independent of that hybrid's."], "members": [{"member": "HF", "note": "Its own record lists a doubt. On its path the second molecule reacts by itself, and relays no proton, and the first only takes its place afterwards.", "r²SCAN+rVV10": 0.53, "CCSD(T) on a cluster": 0.95, "HSE06-D3(BJ)": 0.89, "rev-vdW-DF2": 0.55, "RPBE": 1.43, "ωB97M-V": 0.75}, {"member": "H₂O", "note": "Only a later part of the step has a saddle."}, {"member": "NH₃", "note": "Its own record lists a doubt.", "r²SCAN+rVV10": -0.25, "CCSD(T) on a cluster": 0.1, "HSE06-D3(BJ)": 0.02, "rev-vdW-DF2": -0.13, "RPBE": 0.78, "ωB97M-V": -0.03}, {"member": "none", "note": "Its own record lists a doubt.", "r²SCAN+rVV10": 1.17, "CCSD(T) on a cluster": 1.57, "HSE06-D3(BJ)": 1.39, "rev-vdW-DF2": 1.17, "RPBE": 1.53, "ωB97M-V": 1.41}], "agreement": {"margin": 0.03, "all methods but CCSD(T) on a cluster and RPBE": {"on_each_member's_sign": {"agree": 2, "disagree": 0, "too_close_to_tell": 1}, "on_each_pair's_order": {"agree": 3, "disagree": 0}}, "all methods": {"on_each_member's_sign": {"agree": 2, "disagree": 1}, "on_each_pair's_order": {"agree": 3, "disagree": 0}}, "HSE06-D3(BJ) against r²SCAN+rVV10": {"on_each_member's_sign": {"agree": 2, "disagree": 0, "too_close_to_tell": 1}, "on_each_pair's_order": {"agree": 3, "disagree": 0}, "mean_difference": 0.283, "mean_absolute_difference_as_percent_of_the_mean_size": 43.6, "mean_absolute_difference_in_changes_between_members_as_percent_of_their_mean_size": 9.9}, "rev-vdW-DF2 against r²SCAN+rVV10": {"on_each_member's_sign": {"agree": 3, "disagree": 0}, "on_each_pair's_order": {"agree": 3, "disagree": 0}, "mean_difference": 0.0467, "mean_absolute_difference_as_percent_of_the_mean_size": 7.2, "mean_absolute_difference_in_changes_between_members_as_percent_of_their_mean_size": 8.5}, "ωB97M-V against r²SCAN+rVV10": {"on_each_member's_sign": {"agree": 2, "disagree": 0, "too_close_to_tell": 1}, "on_each_pair's_order": {"agree": 3, "disagree": 0}, "mean_difference": 0.227, "mean_absolute_difference_as_percent_of_the_mean_size": 34.9, "mean_absolute_difference_in_changes_between_members_as_percent_of_their_mean_size": 1.4}, "CCSD(T) on a cluster against r²SCAN+rVV10": {"on_each_member's_sign": {"agree": 2, "disagree": 1}, "on_each_pair's_order": {"agree": 3, "disagree": 0}, "mean_difference": 0.39, "mean_absolute_difference_as_percent_of_the_mean_size": 60.0, "mean_absolute_difference_in_changes_between_members_as_percent_of_their_mean_size": 4.9}, "RPBE against r²SCAN+rVV10": {"on_each_member's_sign": {"agree": 2, "disagree": 1}, "on_each_pair's_order": {"agree": 3, "disagree": 0}, "mean_difference": 0.763, "mean_absolute_difference_as_percent_of_the_mean_size": 117.4, "mean_absolute_difference_in_changes_between_members_as_percent_of_their_mean_size": 47.2}}}, {"quantity": "the adsorption energy, in eV", "methods_and_checks": ["Plane-wave PAW DFT on slabs in the DFT code, with no zero-point terms. A learned potential proposed the structures, r²SCAN+rVV10 converged them, and any other method is a single point on those. Where 17 saddles from the same search were set against experiments, mostly for small molecules on silicon and metals, r²SCAN+rVV10's energy from the gas was off by 0.38 eV on average (70% of their mean size), and too low in 16. Against seven measured activation energies of eliminations from silanes, halodisilanes and germanes in the gas, r²SCAN+rVV10 with zero-point terms was off by 0.18 eV on average (8%), and missed our mark on the changes between like reactions (0.28 eV off, or about 100% of their mean size). On those molecules ωB97M-V (7%) and CCSD(T) (5%) met our marks. The highest step of one atom's removal didn't predict the measured activation energies of eight whole etches of Si and SiO₂, and missed our mark. Three of those, all by halogens or their atoms, had a stage for which no path to a stable product was found, and the other five were off by 0.8 eV on average (about 80%). RPBE has no dispersion term, so can put a state that dispersion binds, as it does a large adsorbed molecule, far too high. The methods' agreement is therefore also counted without it. A value “on a cluster” is a hybrid's on the slab, corrected to the named method on a cluster that is cut from it, and so isn't independent of that hybrid's."], "members": [{"member": "HF", "note": "Its own record lists a doubt. On its path the second molecule reacts by itself, and relays no proton, and the first only takes its place afterwards.", "r²SCAN+rVV10": -0.79, "CCSD(T) on a cluster": -0.7, "HSE06-D3(BJ)": -0.69, "rev-vdW-DF2": -0.7, "RPBE": -0.21, "ωB97M-V": -0.74}, {"member": "H₂O", "note": "Its own record lists a doubt. Its path starts with one bond already parted, for which no saddle was located.", "r²SCAN+rVV10": -0.91, "CCSD(T) on a cluster": -0.8, "HSE06-D3(BJ)": -0.81, "rev-vdW-DF2": -0.83, "RPBE": -0.28, "ωB97M-V": -0.86}, {"member": "NH₃", "note": "Its own record lists a doubt.", "r²SCAN+rVV10": -1.08, "CCSD(T) on a cluster": -0.88, "HSE06-D3(BJ)": -0.93, "rev-vdW-DF2": -0.97, "RPBE": -0.14, "ωB97M-V": -0.99}, {"member": "none", "note": "Its own record lists a doubt.", "r²SCAN+rVV10": -0.39, "CCSD(T) on a cluster": -0.34, "HSE06-D3(BJ)": -0.33, "rev-vdW-DF2": -0.34, "RPBE": -0.07, "ωB97M-V": -0.38}], "agreement": {"margin": 0.03, "all methods but CCSD(T) on a cluster and RPBE": {"on_each_member's_sign": {"agree": 4, "disagree": 0}, "on_each_pair's_order": {"agree": 6, "disagree": 0}}, "all methods": {"on_each_member's_sign": {"agree": 4, "disagree": 0}, "on_each_pair's_order": {"agree": 4, "disagree": 2}}, "HSE06-D3(BJ) against r²SCAN+rVV10": {"on_each_member's_sign": {"agree": 4, "disagree": 0}, "on_each_pair's_order": {"agree": 6, "disagree": 0}, "mean_difference": 0.103, "mean_absolute_difference_as_percent_of_the_mean_size": 12.9, "mean_absolute_difference_in_changes_between_members_as_percent_of_their_mean_size": 12.3}, "rev-vdW-DF2 against r²SCAN+rVV10": {"on_each_member's_sign": {"agree": 4, "disagree": 0}, "on_each_pair's_order": {"agree": 6, "disagree": 0}, "mean_difference": 0.0825, "mean_absolute_difference_as_percent_of_the_mean_size": 10.4, "mean_absolute_difference_in_changes_between_members_as_percent_of_their_mean_size": 8.7}, "ωB97M-V against r²SCAN+rVV10": {"on_each_member's_sign": {"agree": 4, "disagree": 0}, "on_each_pair's_order": {"agree": 6, "disagree": 0}, "mean_difference": 0.05, "mean_absolute_difference_as_percent_of_the_mean_size": 6.3, "mean_absolute_difference_in_changes_between_members_as_percent_of_their_mean_size": 11.0}, "CCSD(T) on a cluster against r²SCAN+rVV10": {"on_each_member's_sign": {"agree": 4, "disagree": 0}, "on_each_pair's_order": {"agree": 6, "disagree": 0}, "mean_difference": 0.113, "mean_absolute_difference_as_percent_of_the_mean_size": 14.2, "mean_absolute_difference_in_changes_between_members_as_percent_of_their_mean_size": 21.5}, "RPBE against r²SCAN+rVV10": {"on_each_member's_sign": {"agree": 4, "disagree": 0}, "on_each_pair's_order": {"agree": 4, "disagree": 2}, "mean_difference": 0.618, "mean_absolute_difference_as_percent_of_the_mean_size": 77.9, "mean_absolute_difference_in_changes_between_members_as_percent_of_their_mean_size": 87.2}}}, {"quantity": "the reaction energy, in eV", "methods_and_checks": ["Plane-wave PAW DFT on slabs in the DFT code, with no zero-point terms. A learned potential proposed the structures, r²SCAN+rVV10 converged them, and any other method is a single point on those. Where 17 saddles from the same search were set against experiments, mostly for small molecules on silicon and metals, r²SCAN+rVV10's energy from the gas was off by 0.38 eV on average (70% of their mean size), and too low in 16. Against seven measured activation energies of eliminations from silanes, halodisilanes and germanes in the gas, r²SCAN+rVV10 with zero-point terms was off by 0.18 eV on average (8%), and missed our mark on the changes between like reactions (0.28 eV off, or about 100% of their mean size). On those molecules ωB97M-V (7%) and CCSD(T) (5%) met our marks. The highest step of one atom's removal didn't predict the measured activation energies of eight whole etches of Si and SiO₂, and missed our mark. Three of those, all by halogens or their atoms, had a stage for which no path to a stable product was found, and the other five were off by 0.8 eV on average (about 80%). RPBE has no dispersion term, so can put a state that dispersion binds, as it does a large adsorbed molecule, far too high. The methods' agreement is therefore also counted without it. A value “on a cluster” is a hybrid's on the slab, corrected to the named method on a cluster that is cut from it, and so isn't independent of that hybrid's. A relay comes back unchanged, so it can't change this energy. Any differences here only show which forms of the surface and the product each case's search found."], "members": [{"member": "HF", "note": "Its own record lists a doubt. On its path the second molecule reacts by itself, and relays no proton, and the first only takes its place afterwards.", "r²SCAN+rVV10": -0.87, "CCSD(T) on a cluster": -0.79, "HSE06-D3(BJ)": -0.64, "rev-vdW-DF2": -0.74, "RPBE": -0.33, "ωB97M-V": -0.89}, {"member": "H₂O", "note": "Its own record lists a doubt.", "r²SCAN+rVV10": -0.87, "CCSD(T) on a cluster": -0.79, "HSE06-D3(BJ)": -0.64, "rev-vdW-DF2": -0.74, "RPBE": -0.33, "ωB97M-V": -0.89}, {"member": "NH₃", "note": "Its own record lists a doubt.", "r²SCAN+rVV10": -0.87, "CCSD(T) on a cluster": -0.79, "HSE06-D3(BJ)": -0.64, "rev-vdW-DF2": -0.74, "RPBE": -0.33, "ωB97M-V": -0.89}, {"member": "none", "note": "Its own record lists a doubt.", "r²SCAN+rVV10": -0.87, "CCSD(T) on a cluster": -0.79, "HSE06-D3(BJ)": -0.64, "rev-vdW-DF2": -0.74, "RPBE": -0.33, "ωB97M-V": -0.89}], "agreement": {"margin": 0.03, "all methods but CCSD(T) on a cluster and RPBE": {"on_each_member's_sign": {"agree": 4, "disagree": 0}, "on_each_pair's_order": {"agree": 0, "disagree": 0, "too_close_to_tell": 6}}, "all methods": {"on_each_member's_sign": {"agree": 4, "disagree": 0}, "on_each_pair's_order": {"agree": 0, "disagree": 0, "too_close_to_tell": 6}}, "HSE06-D3(BJ) against r²SCAN+rVV10": {"on_each_member's_sign": {"agree": 4, "disagree": 0}, "on_each_pair's_order": {"agree": 0, "disagree": 0, "too_close_to_tell": 6}, "mean_difference": 0.23, "mean_absolute_difference_as_percent_of_the_mean_size": 26.4, "mean_absolute_difference_in_changes_between_members_as_percent_of_their_mean_size": null}, "rev-vdW-DF2 against r²SCAN+rVV10": {"on_each_member's_sign": {"agree": 4, "disagree": 0}, "on_each_pair's_order": {"agree": 0, "disagree": 0, "too_close_to_tell": 6}, "mean_difference": 0.13, "mean_absolute_difference_as_percent_of_the_mean_size": 14.9, "mean_absolute_difference_in_changes_between_members_as_percent_of_their_mean_size": null}, "ωB97M-V against r²SCAN+rVV10": {"on_each_member's_sign": {"agree": 4, "disagree": 0}, "on_each_pair's_order": {"agree": 0, "disagree": 0, "too_close_to_tell": 6}, "mean_difference": -0.02, "mean_absolute_difference_as_percent_of_the_mean_size": 2.3, "mean_absolute_difference_in_changes_between_members_as_percent_of_their_mean_size": null}, "CCSD(T) on a cluster against r²SCAN+rVV10": {"on_each_member's_sign": {"agree": 4, "disagree": 0}, "on_each_pair's_order": {"agree": 0, "disagree": 0, "too_close_to_tell": 6}, "mean_difference": 0.08, "mean_absolute_difference_as_percent_of_the_mean_size": 9.2, "mean_absolute_difference_in_changes_between_members_as_percent_of_their_mean_size": null}, "RPBE against r²SCAN+rVV10": {"on_each_member's_sign": {"agree": 4, "disagree": 0}, "on_each_pair's_order": {"agree": 0, "disagree": 0, "too_close_to_tell": 6}, "mean_difference": 0.54, "mean_absolute_difference_as_percent_of_the_mean_size": 62.1, "mean_absolute_difference_in_changes_between_members_as_percent_of_their_mean_size": null}}}]}